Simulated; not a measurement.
{"fragment": "HCOOH", "formula": "CH2O2", "face": "Pt(111)", "about": "Part of a network of reactions for the thermal atomic layer deposition of Pt on itself. The slab was cut from the crystal at rev-vdW-DF2's lattice (a = 3.954 Å), and is 6.8 Å thick, with its lowest 50% of atoms held. In rev-vdW-DF2's tests of this slab with Cl, CO and an adatom, a finer k-mesh than the energies' moved an energy of adsorption by up to 0.02 eV (1.5%), a wider cell (where the site was the same) by 0.03 eV (1.7%), and more held layers by 0.04 eV (2.7%), where the percentages are of those energies' mean size.", "method": "Plane-wave PAW DFT. rev-vdW-DF2 made the structures and vibrations, from starts that learned potentials proposed, and r²SCAN+rVV10, optB88-vdW and RPBE are single points on those structures. optB88-vdW is close kin to rev-vdW-DF2, so their agreement shows little, and RPBE has no dispersion, so it binds large fragments too weakly. A star marks what is adsorbed. Each fragment is alone in its cell on a clean face, where a film that grows is crowded and rough. Energies are electronic, with no zero-point energy unless they say so. The slab is Pt76, with its lowest 38 atoms held, in a cell of 1.29 nm² by 25 Å, with a dipole correction. Its k-mesh is 2×2 shifted for structures and 3×3 shifted for energies, which are extrapolated from a Gaussian smearing of 0.2 eV. Each energy had a search for lower electronic states. rev-vdW-DF2's also tested for a magnet, and the other methods have spin only where it found one. Free molecules and solids were relaxed in rev-vdW-DF2 too, in cells and meshes of their own, and each method has one cutoff for them and the slab. Atoms count as bonded within 1.22 times the sum of their covalent radii plus 0.1 Å, and hollows of different stacking aren't told apart. Wavenumbers are with the slab held still, so by the reduced mass the stretch of a bond to one of its atoms is too low, by up to about half where that atom is much the lighter.", "search": "The learned potential PET-MAD relaxed 112 starts, which were made by docking it at random sites. It then tried 64 changes to the lowest. Another learned potential relaxed 144 more starts. DFT relaxed 4 of the proposed structures.", "known_errors": ["Against 9 binding energies of H, O and small molecules on Ru, Rh and Ir, derived from measurements, the mean absolute error was 0.33 eV (29% of the mean size) in rev-vdW-DF2, 0.49 (43%) in r²SCAN+rVV10, 0.33 (29%) in optB88-vdW and 0.29 (25%) in RPBE. In rev-vdW-DF2, all of them were too strong. RPBE's error is mostly that of NH₃ and two alkanes, which it binds too weakly or not at all. In rev-vdW-DF2, 7 differences between them of over 0.2 eV (0.61 on average) were 25% off, and 100% had the right sign. So rev-vdW-DF2 missed our pass mark (0.2 eV and 25%, with differences under 50% off and 85% right in sign). Trends between faces are barely tested. No measured case had a halogen, a precursor or a large ligand, or was on Mo or a compound.", "A random 75 early fragments were searched again, about three times as hard and from another seed. In rev-vdW-DF2 that found a state over 0.1 eV lower (3% of a mean formation energy) in 6 of them, by at most 0.8 eV. The larger ones among them had had about 50 to 65 starts on PET-MAD, where later ones have 112."], "adsorption_energy_eV": {"reaction": "HCOOH(g) → HCOOH*", "rev-vdW-DF2": -0.62, "r²SCAN+rVV10": -0.82, "optB88-vdW": -0.64, "RPBE": 0.04, "range": "0.86 eV, 162% of their mean size (0.20 eV without RPBE)", "signs": "differ, but only by RPBE's"}, "formation_energy_eV": {"reaction": "2 H2O(g) + CH4(g) → HCOOH* + 3 H2(g)", "rev-vdW-DF2": 1.35, "r²SCAN+rVV10": 1.43, "optB88-vdW": 1.26, "RPBE": 2.17, "range": "0.91 eV, 59% of their mean size (0.17 eV without RPBE)", "signs": "agree"}, "desorption": {"about": "Whole, by detailed balance with an ideal gas, assuming that every collision sticks with no barrier, on 15 sites a nm². It may react sooner. The adsorbate's atoms vibrate harmonically on a rigid slab, with imaginary modes and those under 50 cm⁻¹ raised to that, which understates the entropy of what is loosely bound.", "°C": [200, 300, 400], "rev-vdW-DF2_zero_point_change_on_adsorbing_eV": 0.0, "free_energy_of_adsorption_at_10_Pa_eV": {"rev-vdW-DF2": [0.58, 0.82, 1.06], "r²SCAN+rVV10": [0.37, 0.62, 0.86], "optB88-vdW": [0.55, 0.79, 1.03]}, "log10_rate_constant_per_s": {"rev-vdW-DF2": [10.2, 11.2, 11.9], "r²SCAN+rVV10": [8.0, 9.4, 10.4], "optB88-vdW": [9.9, 11.0, 11.7], "range": [2.2, 1.8, 1.5]}, "unbound_at_this_structure_or_too_weakly_bound_for_a_rate_in": ["RPBE"]}, "in_rev-vdW-DF2": {"bonded": "O to 1 Pt", "bonds_to_the_slab_Å": {"O1–Pt(s)": [2.21]}, "own_bonds_Å": {"O1–C2": 1.24, "C2–H3": 1.1, "C2–O4": 1.3, "O4–H5": 1.02}, "bader_charge_e": 0.06, "bader_charges_e": {"O1": -1.08, "C2": 1.58, "H3": 0.11, "O4": -1.09, "H5": 0.54}, "work_function_eV": {"clean": 5.95, "with_it": 5.35}, "d_band_centre_of_the_bonded_atoms_when_clean_eV": -2.18, "largest_move_of_a_slab_atom_Å": 0.09, "wavenumbers_cm-1": "21 72 81 151 234 252 661 716 986 1156 1305 1349 1591 2713 2997", "poses_and_their_eV_above_it_on_the_structures_mesh": [["O to 1 Pt", 0.0], ["O to 1 Pt", 0.23], ["O to 1 Pt", 0.35]], "structure_Å": "O1 0.00 0.00 2.28; C2 -0.69 0.52 3.17; H3 -0.40 0.38 4.22; O4 -1.76 1.25 3.03; H5 -2.02 1.35 2.04; Pt(s) -0.23 0.15 0.09"}, "run_times": ["a search for a fragment's poses with the learned potential PET-MAD (81 atoms): 864 s on 16 vCPUs (Intel Xeon).", "relaxations with a learned potential, and not DFT (81 atoms): 28 s on one shared H100.", "rev-vdW-DF2 relaxation of a slab, 5 runs (76 to 81 atoms): 85 to 487 s each on 16 vCPUs (AMD EPYC, Intel Xeon).", "rev-vdW-DF2 single point on a slab, with a search for lower electronic states, 2 runs (76 atoms): 26 to 482 s each on 16 vCPUs (AMD EPYC).", "r²SCAN+rVV10 single point on a slab, with a search for lower electronic states, 2 runs (76 to 81 atoms): 201 to 361 s each on 16 vCPUs (AMD EPYC, Intel Xeon).", "optB88-vdW single point on a slab, with a search for lower electronic states, 2 runs (76 to 81 atoms): 106 to 195 s each on 16 vCPUs (AMD EPYC, Intel Xeon).", "RPBE single point on a slab, with a search for lower electronic states, 2 runs (76 to 81 atoms): 88 to 159 s each on 16 vCPUs (Intel Xeon).", "a single point, with no result as it ran out of memory: 410 s on 16 vCPUs (AMD EPYC).", "rev-vdW-DF2 single point on a slab, with a search for lower electronic states (81 atoms): 287 s on 32 vCPUs (AMD EPYC).", "rev-vdW-DF2 force constants of an adsorbate by finite differences in the DFT code (81 atoms): 583 s on 16 vCPUs (AMD EPYC)."]}